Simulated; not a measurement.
{"material": "amorphous SiO₂/largely crystalline HfO₂ with an oxide layer of 75% Tl and 25% Al", "family": "dipole layers between amorphous silica and largely crystalline hafnia", "design": {"dopant": "Al", "codopant": "Tl", "share": 75}, "added_cations_1e14_per_cm2": {"Al": 1.81, "Tl": 5.44}, "method": "Learned potentials made this structure. NEP89 quenched the two films, and PET-MAD relaxed them, and then, with every mass set to 25 u, melted the middle of the stack at 5000 K, held it at 3200 K for 4.5 ps, cooled it to 1400 K in 9 ps and then to 100 K, and relaxed it. r²SCAN at 500 eV (PAW, Γ point, dipole correction) then relaxed it for up to 12 steps, towards 0.12 eV/Å. Atoms tagged 0 stayed where the potentials put them, and those tagged 2 moved as one body. The undoped stacks' and crystalline oxides' values were calculated beforehand in the DFT code, with the same PAW files. A threshold shift is the vacuum step of a blank, which is the same stack with a layer of HfO₂, less this stack's.", "check_against_measurements": "This method missed its check: for six elements, differences between mean shifts were 0.32 V off, where 0.25 was allowed and predicting no change gives 0.44. That supports a large change's direction, and not its size. The other quantities are unchecked. Measured with Al alone, in other stacks: +40 mV for each 10¹⁴/cm² (Suarez-Segovia et al., IEEE Electron Device Letters), and +0.12 V for 0.56 nm of its oxide (Zheng et al., IEEE Transactions on Electron Devices, 2022). No measured shift was compared for Tl.", "limits": "There is no silicon channel, gate metal or fixed charge, and the layer was put at the interface by hand. The potentials have no explicit long-range electrostatics. PET-MAD's energies favour large dipoles more than r²SCAN's do, so it probably exaggerates differences between layers. The slab's free faces can set its gap. The melt's height is fixed by an assumed volume for each oxide, which the added thickness mostly repeats.", "note": "This is one small glass. Its step scatters from glass to glass by 0.6 to 1.2 V, depending on the layer, so only the mean of many is a prediction. A state's shares are as the DFT code divides it among the atoms, and another division would give other shares.", "zero_of_the_shifts": "The blank only adds HfO₂ to HfO₂, which should shift nothing, yet its vacuum step lies 0.26 ± 0.05 V from that of the stack with no layer, for an unknown cause. So the zero of these shifts is unsure by about that much, and those from the blank were mostly more negative than the measured ones.", "threshold_shift_of_all_cells_V": {"mean": -1.077, "standard_error": 0.091, "cells": 123, "mean_from_the_stack_with_no_layer": -0.815}, "r2SCAN": {"vacuum_step_hafnia_less_silica_eV": -0.24, "slab_gap_eV": 3.234, "highest_filled_state_shares": {"O": 0.57, "Si": 0.0, "Hf": 0.03, "Tl": 0.39, "Al": 0.0}, "lowest_empty_state_shares": {"O": 0.33, "Si": 0.02, "Hf": 0.02, "Tl": 0.62, "Al": 0.01}, "threshold_shift_V": -1.582, "largest_force_left_eV_per_angstrom": 0.12, "dopants": {"Al": {"effective_coordination_number": 3.96, "oxygen_bond_angstrom": 1.781, "share_of_its_oxygens_on_Si": 0.12, "share_of_its_oxygens_on_Hf": 0.88}, "Tl": {"effective_coordination_number": 3.16, "oxygen_bond_angstrom": 2.586, "share_of_its_oxygens_on_Si": 0.25, "share_of_its_oxygens_on_Hf": 0.75}}, "Si_O_Si_bridges": 47, "oxygens_on_one_Si": 2, "O_O_bonds": 0}, "structure_from_the_learned_potentials": {"cell_angstrom": [10.5, 10.5, 29.0], "elements": "O O Si O O O O O O Si Si Si Si O O Si O Si O O O Si Si O O Si O O Si O O O O Si O Si Si O O Si O O O O O O O O Si O O O Si O O O O Si Si Si Si O Si Si O O O O O Si O O Hf O O Hf O Hf Hf O O O Hf Hf O O Hf O Hf O Hf O O O Hf O Hf O O O O O Hf O O O O O O O O O O O O O O O O Hf O O Hf Hf O O O Hf O O Hf Hf O O O Hf O O Hf Hf O Hf Hf Hf Tl Al Tl O Al O O O Tl Tl O O Tl Tl", "tags": "11001001010010001110111011101010100111100110100101100101011000010011101021212121212121112222221211111221222211121111211111121122221122221221212211111111111111", "positions_angstrom": [[0.388, 3.294, 12.704], [4.352, 9.017, 9.76], [0.344, 5.976, 6.198], [9.718, 9.804, 5.387], [4.328, 1.851, 10.179], [4.152, 6.838, 7.885], [7.251, 0.693, 5.271], [9.332, 4.674, 11.088], [0.529, 8.757, 7.505], [6.863, 10.009, 11.374], [0.458, 9.596, 8.877], [3.5, 6.407, 6.458], [5.25, 5.544, 11.408], [6.832, 5.11, 6.748], [0.654, 3.058, 7.93], [5.507, 4.121, 6.616], [6.941, 10.257, 9.776], [9.495, 8.72, 11.246], [7.917, 5.715, 9.118], [6.113, 8.684, 7.89], [1.934, 2.564, 10.077], [5.232, 3.116, 9.654], [8.275, 5.812, 10.698], [4.323, 5.068, 6.001], [0.401, 9.059, 12.056], [1.854, 9.519, 11.425], [4.525, 5.295, 12.822], [5.189, 3.599, 8.124], [0.638, 2.113, 9.227], [5.562, 2.706, 5.744], [6.863, 5.674, 11.49], [8.28, 10.356, 7.474], [6.448, 0.858, 12.118], [6.818, 10.139, 8.157], [4.544, 0.043, 5.354], [2.993, 1.959, 11.125], [4.444, 3.749, 13.306], [5.778, 8.933, 11.916], [9.637, 9.225, 9.721], [5.759, 1.071, 5.908], [3.595, 9.379, 7.505], [4.589, 6.859, 10.836], [6.7, 2.824, 10.325], [9.48, 6.137, 7.128], [3.355, 2.819, 12.467], [8.721, 3.647, 7.478], [3.735, 7.748, 5.496], [1.699, 9.21, 9.848], [0.486, 8.895, 5.871], [9.929, 2.257, 10.293], [9.047, 7.17, 11.191], [1.92, 6.02, 6.676], [4.563, 8.34, 8.309], [8.384, 2.583, 12.354], [1.916, 9.595, 5.426], [4.682, 4.402, 10.441], [0.292, 7.362, 5.302], [4.441, 8.385, 11.222], [6.857, 2.392, 11.899], [8.717, 0.44, 6.003], [3.476, 9.358, 5.877], [0.119, 4.393, 5.719], [10.071, 3.192, 6.713], [9.729, 3.188, 11.637], [9.642, 1.796, 6.001], [0.574, 0.648, 8.501], [3.07, 8.647, 12.056], [2.317, 0.564, 11.672], [5.932, 3.178, 12.959], [8.234, 5.179, 7.615], [8.319, 9.568, 11.948], [5.866, 0.78, 7.504], [6.608, 5.859, 22.202], [6.192, 2.856, 16.578], [4.859, 6.973, 21.912], [6.966, 6.818, 18.659], [6.607, 4.486, 23.675], [4.626, 4.237, 19.595], [1.361, 3.196, 23.303], [3.141, 8.276, 19.697], [3.11, 4.486, 23.673], [6.391, 0.003, 16.116], [8.359, 8.446, 23.298], [3.283, 1.485, 18.491], [1.362, 9.701, 21.716], [1.337, 0.518, 18.178], [10.427, 6.91, 18.107], [10.315, 5.732, 20.0], [3.108, 5.859, 22.2], [3.108, 9.736, 23.674], [10.109, 0.613, 22.198], [10.109, 4.489, 23.675], [3.109, 2.046, 23.729], [6.609, 7.295, 23.727], [1.441, 9.45, 19.558], [1.36, 4.45, 21.719], [5.817, 8.55, 16.4], [10.095, 0.385, 20.104], [4.061, 3.822, 14.826], [6.623, 0.344, 19.903], [1.512, 5.627, 17.899], [8.357, 4.451, 21.72], [8.359, 3.195, 23.302], [10.047, 8.454, 19.387], [10.109, 2.047, 23.727], [3.108, 7.295, 23.725], [4.859, 1.724, 21.912], [10.109, 7.298, 23.726], [8.636, 5.975, 17.807], [3.278, 2.373, 16.769], [8.602, 0.848, 18.047], [8.357, 9.7, 21.714], [7.18, 8.176, 14.928], [6.817, 8.265, 20.144], [4.305, 4.935, 17.688], [3.124, 0.23, 20.14], [8.358, 6.975, 21.911], [3.13, 5.632, 20.004], [8.741, 5.282, 14.509], [8.257, 6.675, 15.738], [5.136, 7.724, 18.384], [5.165, 2.421, 18.894], [6.485, 1.217, 17.688], [6.609, 0.61, 22.202], [0.136, 3.008, 18.773], [2.856, 3.065, 19.67], [10.108, 9.739, 23.668], [1.36, 8.446, 23.299], [4.859, 9.697, 21.718], [1.36, 1.727, 21.912], [8.298, 9.653, 19.534], [1.304, 4.43, 19.555], [4.86, 4.448, 21.717], [6.61, 2.045, 23.728], [6.61, 9.736, 23.674], [4.86, 8.443, 23.301], [10.024, 7.494, 16.189], [8.359, 1.726, 21.911], [3.109, 0.61, 22.203], [3.239, 6.94, 18.017], [1.359, 6.975, 21.91], [4.965, 9.295, 19.718], [10.108, 5.861, 22.203], [4.86, 3.194, 23.3], [1.779, 8.982, 15.464], [4.556, 3.578, 16.483], [8.437, 3.073, 15.181], [1.583, 8.206, 17.848], [10.268, 1.328, 18.611], [3.856, 7.875, 16.26], [7.578, 8.709, 17.802], [4.736, 10.459, 18.044], [8.646, 10.129, 15.049], [8.2, 3.579, 19.427], [6.448, 6.53, 16.691], [6.338, 5.416, 19.952], [1.653, 2.091, 14.711], [0.484, 5.635, 13.535]]}, "structure_after_r2SCAN": {"cell_angstrom": [10.5, 10.5, 29.0], "elements": "O O Si O O O O O O Si Si Si Si O O Si O Si O O O Si Si O O Si O O Si O O O O Si O Si Si O O Si O O O O O O O O Si O O O Si O O O O Si Si Si Si O Si Si O O O O O Si O O Hf O O Hf O Hf Hf O O O Hf Hf O O Hf O Hf O Hf O O O Hf O Hf O O O O O Hf O O O O O O O O O O O O O O O O Hf O O Hf Hf O O O Hf O O Hf Hf O O O Hf O O Hf Hf O Hf Hf Hf Tl Al Tl O Al O O O Tl Tl O O Tl Tl", "tags": "11001001010010001110111011101010100111100110100101100101011000010011101021212121212121112222221211111221222211121111211111121122221122221221212211111111111111", "positions_angstrom": [[0.351, 3.052, 12.667], [4.341, 8.862, 9.797], [0.344, 5.976, 6.198], [9.718, 9.804, 5.387], [4.259, 1.792, 10.09], [4.152, 6.838, 7.885], [7.251, 0.693, 5.271], [9.201, 4.557, 11.219], [0.529, 8.757, 7.505], [6.84, 9.885, 11.353], [0.458, 9.596, 8.877], [3.5, 6.407, 6.458], [5.175, 5.421, 11.544], [6.832, 5.11, 6.748], [0.654, 3.058, 7.93], [5.507, 4.121, 6.616], [6.938, 10.208, 9.769], [9.482, 8.639, 11.221], [7.926, 5.642, 9.14], [6.113, 8.684, 7.89], [1.894, 2.587, 10.082], [5.197, 3.066, 9.649], [8.219, 5.726, 10.741], [4.323, 5.068, 6.001], [0.386, 8.974, 12.025], [1.828, 9.472, 11.41], [4.543, 5.066, 12.991], [5.189, 3.599, 8.124], [0.619, 2.112, 9.223], [5.562, 2.706, 5.744], [6.78, 5.652, 11.495], [8.28, 10.356, 7.474], [6.318, 0.703, 12.083], [6.818, 10.139, 8.157], [4.544, 0.043, 5.354], [2.953, 1.909, 11.081], [4.455, 3.492, 13.38], [5.814, 8.744, 11.868], [9.639, 9.183, 9.707], [5.759, 1.071, 5.908], [3.595, 9.379, 7.505], [4.378, 6.707, 11.071], [6.65, 2.715, 10.32], [9.48, 6.137, 7.128], [3.366, 2.684, 12.442], [8.721, 3.647, 7.478], [3.735, 7.748, 5.496], [1.699, 9.166, 9.828], [0.486, 8.895, 5.871], [9.866, 2.237, 10.219], [9.021, 7.091, 11.161], [1.92, 6.02, 6.676], [4.563, 8.34, 8.309], [8.356, 2.295, 12.293], [1.916, 9.595, 5.426], [4.66, 4.319, 10.496], [0.292, 7.362, 5.302], [4.401, 8.266, 11.278], [6.817, 2.216, 11.874], [8.717, 0.44, 6.003], [3.476, 9.358, 5.877], [0.119, 4.393, 5.719], [10.071, 3.192, 6.713], [9.657, 3.039, 11.64], [9.642, 1.796, 6.001], [0.574, 0.648, 8.501], [3.061, 8.676, 12.094], [2.234, 0.531, 11.601], [5.954, 3.004, 12.974], [8.234, 5.179, 7.615], [8.302, 9.483, 11.923], [5.866, 0.78, 7.504], [6.321, 4.909, 22.214], [6.036, 2.008, 16.617], [4.572, 6.023, 21.924], [6.632, 5.915, 18.666], [6.32, 3.536, 23.687], [4.347, 3.311, 19.629], [1.074, 2.246, 23.315], [2.848, 7.367, 19.73], [2.823, 3.536, 23.685], [6.107, -0.84, 16.128], [8.072, 7.496, 23.31], [3.008, 0.586, 18.432], [1.075, 8.751, 21.728], [1.066, -0.378, 18.156], [10.127, 6.005, 18.148], [10.008, 4.783, 20.0], [2.821, 4.909, 22.212], [2.821, 8.786, 23.686], [9.822, -0.337, 22.21], [9.822, 3.539, 23.687], [2.822, 1.096, 23.741], [6.322, 6.345, 23.739], [1.154, 8.552, 19.576], [1.073, 3.5, 21.731], [5.486, 7.694, 16.42], [9.834, -0.532, 20.099], [4.057, 3.283, 14.884], [6.334, -0.573, 19.907], [1.224, 4.721, 17.91], [8.07, 3.501, 21.732], [8.072, 2.245, 23.314], [9.746, 7.532, 19.43], [9.822, 1.097, 23.739], [2.821, 6.345, 23.737], [4.572, 0.774, 21.924], [9.822, 6.348, 23.738], [8.321, 5.102, 17.811], [3.133, 1.559, 16.717], [8.333, -0.07, 18.055], [8.07, 8.75, 21.726], [6.851, 7.35, 14.932], [6.528, 7.348, 20.148], [4.095, 4.075, 17.75], [2.852, -0.663, 20.116], [8.071, 6.025, 21.923], [2.841, 4.701, 20.025], [8.549, 4.506, 14.574], [7.952, 5.878, 15.775], [4.828, 6.844, 18.402], [4.888, 1.516, 18.882], [6.233, 0.339, 17.71], [6.322, -0.34, 22.214], [-0.127, 2.091, 18.773], [2.575, 2.143, 19.626], [9.821, 8.789, 23.68], [1.073, 7.496, 23.311], [4.572, 8.747, 21.73], [1.073, 0.777, 21.924], [8.012, 8.727, 19.546], [1.031, 3.516, 19.567], [4.573, 3.498, 21.729], [6.323, 1.095, 23.74], [6.322, 8.786, 23.686], [4.572, 7.493, 23.313], [9.71, 6.694, 16.263], [8.072, 0.776, 21.923], [2.822, -0.34, 22.215], [2.942, 6.055, 18.053], [1.072, 6.025, 21.922], [4.668, 8.409, 19.726], [9.821, 4.911, 22.215], [4.573, 2.244, 23.312], [1.444, 8.206, 15.566], [4.428, 2.778, 16.52], [8.333, 2.274, 15.208], [1.276, 7.306, 17.895], [9.993, 0.417, 18.613], [3.519, 7.035, 16.304], [7.268, 7.821, 17.809], [4.453, 9.556, 18.029], [8.347, 9.268, 15.144], [7.949, 2.724, 19.409], [6.124, 5.683, 16.681], [6.058, 4.504, 19.974], [1.681, 1.529, 14.611], [0.301, 5.193, 13.782]]}, "run_times": ["melt and quench of 2 cells with the learned potential PET-MAD, 64 runs (158 atoms): 2,006 to 5,754 s each on 4 vCPUs (AMD EPYC, Intel Xeon).", "r²SCAN relaxation, 123 runs (158 atoms): 98 to 1,261 s each on 16 vCPUs (AMD EPYC, Intel Xeon).", "HSE06 single point, 4 runs (158 atoms): 378 to 661 s each on 16 vCPUs (AMD EPYC, Intel Xeon)."]}